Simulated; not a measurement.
{"formula": "LaTaN3", "space_group": "Cm", "property": "Pockels effect", "method": {"name": "r²SCAN perturbation theory for χ⁽²⁾, the Raman tensors, the Born charges and the vibrations at Γ, in a clamped cell at 0 K and at low optical frequency", "program": "The DFT code, with our own scripts for combining those by Veithen, Gonze and Ghosez's formula", "known_error": "In our tests on ten bulk crystals with gaps over 1.5 eV in r²SCAN, a main entry was typically 16% from the measured one and 0.6 to 1.3 times it, but three or four times off against films of AlN and GaN, and other entries were rougher."}, "notes": ["r is in Voigt's notation, with x along a, y along b and z normal to both. Symmetry gives the entries that aren't listed, and all change sign in the inverted crystal.", "Each largest value is over all polarisations of the light and directions of the field. The field's sense, which isn't given, is the one that makes r positive, and its parts' signs follow that.", "A field E changes the refractive index n by −n³rE/2.", "The electrons' and the ions' parts are given for the six largest entries only.", "The values leave out spin–orbit coupling.", "The remaining notes are on the crystal's structure and ground state.", "The gap in r²SCAN is typically 20 to 30% too narrow, by our tests."], "values": {"largest_r_pm_per_V": 9.96, "largest_n3r_pm_per_V": 273, "largest_n3r_over_the_permittivity_along_the_field_pm_per_V": 7.46, "of_the_largest_r": {"light_polarised": "at θ = 70° from z and φ = 28° from x", "field": "at θ = 78° from z and φ = 21° from x", "electrons_part_pm_per_V": 2.68, "ions_part_pm_per_V": 7.28, "clamped_permittivity_along_the_field": 37.0, "vibrations_that_give_most": [{"frequency_cm-1": 293, "part_pm_per_V": 3.63, "kinetic_energy": "82% on N"}, {"frequency_cm-1": 195, "part_pm_per_V": 1.05, "kinetic_energy": "53% on Ta and 37% on La"}]}, "of_the_largest_n3r_over_the_permittivity": {"light_polarised": "at θ = 76° from z and φ = 33° from x", "field": "at θ = 89° from z and φ = −159° from x", "refractive_index": 3.018, "r_pm_per_V": 9.73, "electrons_part_pm_per_V": 2.2, "ions_part_pm_per_V": 7.53, "clamped_permittivity_along_the_field": 35.9, "vibrations_that_give_most": [{"frequency_cm-1": 293, "part_pm_per_V": 3.53, "kinetic_energy": "82% on N"}, {"frequency_cm-1": 195, "part_pm_per_V": 0.95, "kinetic_energy": "53% on Ta and 37% on La"}]}, "r_pm_per_V": {"r11": 8.88, "r21": 7.3, "r31": 6.45, "r62": 4.98, "r53": 2.44, "r51": 1.36, "r13": 0.98, "r42": -0.2, "r23": 0.01, "r33": 0.0}, "electrons_parts_pm_per_V": {"r11": 1.64, "r21": 1.12, "r31": 1.27, "r62": 1.14, "r53": 1.21, "r51": 1.24}, "ions_parts_pm_per_V": {"r11": 7.24, "r21": 6.18, "r31": 5.18, "r62": 3.84, "r53": 1.23, "r51": 0.12}, "refractive_indices_for_light_polarised": {"at θ = 13° from z and φ = 180° from x": 2.912, "at θ = 77° from z and φ = 0° from x": 3.012, "along b": 3.037}}, "structure": {"cell": {"a": 12.033, "b": 4.097, "c": 6.015, "beta": 113.26}, "sites": [["La", "2a", 0, 0, 0], ["La", "2a", 0.216, 0, 0.6355], ["Ta", "2a", 0.4575, 0, 0.4362], ["Ta", "2a", 0.749, 0, 0.1481], ["N", "2a", 0.2565, 0, 0.2246], ["N", "2a", 0.4321, 0, 0.7579], ["N", "2a", 0.5611, 0, 0.8002], ["N", "2a", 0.5904, 0, 0.3187], ["N", "2a", 0.7835, 0, 0.8726], ["N", "2a", 0.9282, 0, 0.3757]], "relaxed_in": "r²SCAN", "starting_structure": "a calculated one from the Alexandria database"}, "ground_state": {"method": "r²SCAN", "program": "dft", "energy_above_hull_meV_per_atom": 62, "magnetic_order": "none"}, "notes_on_the_results": {"notes": ["The electrons' response keeps r²SCAN's own gap, which is about 1.7 eV on its k-mesh, though a mesh can miss the band edges. The cell is clamped, as above its acoustic resonances, so the part that a piezoelectric strain adds is left out.", "The product n³r is largest for about the same light and field as r."]}, "run_times": {"this_property": ["r²SCAN DFPT Raman tensors and χ⁽²⁾ with their ground state (10 atoms, 144 k-points, further k-points of its own for the field's response): 93 s on 16 vCPUs (Intel Xeon).", "r²SCAN DFPT Γ-point phonons, permittivity and Born charges with their ground state (10 atoms, 120 k-points, further k-points of its own for the field's response): 76 s on 16 vCPUs (Intel Xeon).", "Together these used 45 vCPU-minutes."]}}